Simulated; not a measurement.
{"property": "adsorption energy", "adsorbate": "H2O2", "adsorbate_name": "hydrogen peroxide", "adsorbate_formula": "H2O2", "surface": "a free monolayer of h-BN", "series": ["Adsorption of oxidants on a free monolayer of h-BN, changing the oxidant", "Adsorption of H2O2 on layered materials, changing the material"], "definition": "The energy of the slab with one adsorbate, less those of the relaxed clean slab and the free adsorbate, so that a negative one means binding. It has no zero-point, thermal or spin–orbit term.", "method": "Plane-wave PAW DFT, with a dipole correction and Gaussian smearing of 0.01 eV, extrapolated to none. r²SCAN+rVV10 relaxed the slabs at a cutoff of 570 eV with the Γ point. rev-vdW-DF2, RPBE-D3, HSE06-D3 and ωB97M-V are self-consistent single points on those structures, at 510 eV (570 for ωB97M-V). D3 is the dftd3 library's, with zero damping for RPBE and Becke–Johnson damping for HSE06. The free adsorbate is in a box, at Γ. The DFT code's cutoffs are the middle of a smooth edge, and its single points have its search for lower electronic states. The slab's runs have no spin, and that with the adsorbate was tested for a magnetic state.", "slab": "The sheet has the bulk crystal's lattice, and one atom is held so that it can't drift. Its cell has 25 B and 25 N, and one adsorbate on one side, which is 0.74 per nm².", "search": "The learned potential PET-MAD with D3 proposed poses from 80 starts and 48 further moves. DFT took a few steps in 10 trials, and went on to relax 4. The search was for the whole molecule, and didn't look for its reactions, whose products may lie much lower. Starts were put in contact, so a barrier may lie between the gas and a structure here.", "known_errors": "Against 9 measured energies of hydrocarbons, N₂ and CO on graphite or graphene, r²SCAN+rVV10 passed our check. It missed them by 0.01 eV on average (3% of their mean), and changes between like cases by 0.02 eV (7%). The other methods' errors in the energies were 6% in rev-vdW-DF2 and 6% in RPBE-D3. No other layered crystal was checked, so this case counts as unchecked. In 76 adsorptions of molecules on silicon and, less often, its oxide and nitride, mostly weak ones, the mean differences from our values corrected to CCSD(T) were 8% (0.05 eV) for r²SCAN+rVV10, 10% for rev-vdW-DF2, 12% for ωB97M-V, 15% for RPBE-D3 and 17% for HSE06-D3. In 70 random cases, two searches that were at least as thorough as this one differed by over 0.05 eV in five (by up to 1.2 eV, or about 50%), and in a sixth only one of them found a minimum with the molecule whole. So a lower structure is missed in a few per cent or more. In 25 cases, 1.3 to 2 times the area moved the energy by 0.02 eV on average (1%), and 0.19 at most. In 27 cases on nine crystalline faces, a slab half as thick again moved it by 0.01 eV on average (1%) and 0.08 at most, but on rutile TiO₂(110) the thickness moved it by up to 0.3 eV (12%).", "adsorption_energy_eV": {"r²SCAN+rVV10": -0.23, "rev-vdW-DF2": -0.2, "RPBE-D3": -0.19, "HSE06-D3": -0.19, "ωB97M-V": -0.22}, "agreement": "The 5 functionals agree on the sign. They span 0.04 eV, or 17% of r²SCAN+rVV10's value.", "in_r²SCAN+rVV10": {"geometry": {"about": "A bond here is a distance within 0.4 Å of the sum of two covalent radii, or 0.3 Å with H.", "binding": "No atom of it is within bonding distance of the surface. It donates 1 hydrogen bond.", "hydrogen_bonds_ang": [{"adsorbate O–H···N": 2.17}], "height_of_its_lowest_O_over_the_outermost_B_and_N_ang": 2.99, "its_most_changed_bonds_free_and_adsorbed_ang": {"O–H": [[0.966, 0.972], [0.965, 0.966]], "O–O": [[1.451, 1.451]]}, "largest_move_in_the_slab_but_for_H_ang": {"N": 0.04}, "shortest_distance_to_its_periodic_images_ang": 10.5}, "parts_of_the_energy_eV": {"straining_the_slab": 0.01, "straining_the_adsorbate": 0.0, "joining_the_two_in_those_shapes": -0.24}, "rVV10's_term_within_the_whole_eV": -0.1, "bader_charges_e": {"net_on_the_adsorbate's_atoms": -0.02, "at_its_closest_bonds_before_and_after": {"adsorbate H (which had bonds to 1 O)": [0.57, 0.57], "surface N (which had bonds to 3 B)": [-2.31, -2.31]}}, "dipole_of_the_free_adsorbate_debye": 1.75, "shift_of_the_vacuum_level_on_adsorption_eV": 0.28, "vibrations": {"about": "Harmonic and unscaled. The slab is fixed. Modes against the surface are rough, and those under 100 cm⁻¹ aren't listed.", "free_per_cm": [3758, 3757, 1439, 1333, 942, 377], "adsorbed_per_cm": [3746, 3633, 1446, 1346, 941, 487, 226, 122], "change_of_zero_point_energy_on_adsorption_eV": 0.03}, "other_relaxed_structures": [{"binding": "No atom of it is within bonding distance of the surface, and it has no ordinary hydrogen bond.", "energy_from_the_same_zero_eV": -0.22}], "structure": {"about": "In Å, from the slab's nearest atom, with z along the outward normal.", "cell_ang": [[12.503, 0.0, 0.0], [-6.251, 10.828, 0.0], [0.0, 0.0, 17.0]], "adsorbate": ["O -1.29 0.65 2.94", "O -0.05 -0.09 3.09", "H -1.02 1.51 3.29", "H 0.20 -0.17 2.15"], "nearest_atoms_of_the_slab": ["N 0.00 0.00 0.00", "B 0.00 -1.45 -0.04", "B 1.25 0.72 -0.04", "B -1.26 0.72 -0.02", "N 1.25 -2.16 -0.04", "N 2.50 0.00 -0.04", "N -2.50 0.00 -0.06", "N -1.25 -2.16 -0.06", "N -1.25 2.17 -0.05", "N 1.25 2.17 -0.04", "B 2.50 -1.44 -0.04", "B -2.50 -1.44 -0.05", "B 0.00 2.89 -0.05", "B -3.75 0.72 -0.05", "B -2.50 2.89 -0.05"]}}, "orbital_levels_from_the_vacuum_eV": {"about": "A thin slab's edges differ from a thick crystal's, and may be those of either face. An empty level within 1.2 eV of the vacuum is left out.", "r²SCAN+rVV10": {"clean_slab_over_the_whole_zone": {"highest_filled": -6.03}, "free_adsorbate": {"highest_filled": -6.84}, "clean_slab_on_the_mesh": {"highest_filled": -6.44}, "with_the_adsorbate_on_the_mesh": {"highest_filled": -6.69, "shares_of_those_on_the_adsorbate": [0.1]}}, "HSE06": {"clean_slab_over_the_whole_zone": {"highest_filled": -6.57}, "free_adsorbate": {"highest_filled": -7.98}, "clean_slab_on_the_mesh": {"highest_filled": -7.0}, "with_the_adsorbate_on_the_mesh": {"highest_filled": -7.27, "shares_of_those_on_the_adsorbate": [0.0]}}}, "runs_below": "They are those on the slab with its adsorbate, and any that ran out of memory. The references' had like inputs, and are left out with their warnings. The first steps were stopped after six on purpose, which the DFT code can call a failure.", "run_times": ["search for poses with the learned potential PET-MAD-S 1.6.0 and D3 (54 atoms): 637 s on 16 vCPUs (AMD EPYC).", "r²SCAN+rVV10 first steps from several poses in the DFT code, 3 runs (54 atoms): 57 to 348 s each on 8 vCPUs (AMD EPYC, Intel Xeon).", "r²SCAN+rVV10 relaxation, 4 runs (54 atoms): 13 to 95 s each on 8 vCPUs (AMD EPYC, Intel Xeon).", "r²SCAN+rVV10 forces at displaced structures, for vibrations, in the DFT code (54 atoms): 248 s on 8 vCPUs (AMD EPYC).", "r²SCAN+rVV10 single point, 3 runs (54 atoms): 27 to 69 s each on 8 vCPUs (AMD EPYC, Intel Xeon).", "rev-vdW-DF2 and RPBE single points (54 atoms): 20 s on 8 vCPUs (AMD EPYC).", "HSE06 single point (54 atoms): 54 s on 8 vCPUs (AMD EPYC).", "ωB97M-V single point (54 atoms): 492 s on 8 vCPUs (Intel Xeon)."]}